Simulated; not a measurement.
{"formula": "HfNiSn", "space_group": "F-43m", "property": "relaxed structure and ground state", "method": {"name": "PBEsol", "program": "VASP 6.6.1", "in_general": "The crystal is relaxed with density functional theory in VASP, a plane-wave PAW code, using PBEsol, a GGA functional, with spin. DFT starts from a learned potential's guess (PET-MAD or PET-OMat) where that lies near the starting structure, and from the starting structure too where the guess goes far. A few collinear magnetic orders are tried wherever a moment survives, and the relaxation keeps the starting symmetry unless such an order lowers it. All this is at 0 K, for perfectly ordered crystals, without zero-point energy, spin–orbit coupling, a Hubbard U or long-range dispersion forces. VASP gives the energies, forces and stresses, and our own optimiser moves the atoms and the cell, with the stress corrected for the finite cutoff."}, "values": {"volume_Å3_per_atom": 18.34, "density_g_per_cm3": 10.74, "formation_energy_eV_per_atom": -0.68, "band_gap_eV": 0.41, "least_direct_gap_eV": 1.11, "magnetic_order": "none"}, "structure": {"cell": {"a": 6.038}, "sites": [["Hf", "4a", 0, 0, 0], ["Ni", "4c", 0.25, 0.25, 0.25], ["Sn", "4b", 0.5, 0.5, 0.5]], "relaxed_in": "PBEsol", "starting_structure": "a calculated one from the Materials Project", "before_relaxation": {"space_group": "F-43m", "cell": {"a": 6.069}, "sites": [["Hf", "4a", 0, 0, 0], ["Ni", "4c", 0.25, 0.25, 0.25], ["Sn", "4b", 0.5, 0.5, 0.5]]}}, "notes_on_the_results": {"notes": ["Relaxed HfNiSn: space group F-43m, 3 atoms in the primitive cell, 18.34 Å³ per atom, 10.74 g/cm³", "Neighbours: Hf has 4 Ni at 2.61 Å and 6 Sn at 3.02 Å. Ni has 4 Hf at 2.61 Å and 4 Sn at 2.61 Å. Sn has 4 Ni at 2.61 Å and 6 Hf at 3.02 Å.", "Formation energy: −0.680 eV per atom, from hcp Hf (space group P6_3/mmc), ferromagnetic fcc Ni (space group Fm-3m) and white Sn (space group I4_1/amd; PBEsol puts this form 30 meV per atom lower than grey Sn).", "Magnetism: no moments survive from a start with parallel spins.", "Band gap (PBEsol): 0.41 eV, indirect, from Γ to X. The least direct gap is 1.11 eV, at X."]}, "run_times": {"this_calculation": ["VASP, PBEsol single point, 3 runs (3 atoms): from 14 s (8×8×8 k-mesh) to 19 s (5×5×5 k-mesh, spin-polarised, light settings) on 16 vCPUs (AMD EPYC), summing to 51 s.", "The learned potential PET-OMat, finite-difference Hessian to precondition DFT's relaxation (3 atoms): 11 s on 4 vCPUs (AMD EPYC).", "VASP, PBEsol relaxation (3 atoms, 6×6×6 k-mesh, 3 steps): 27 s on 16 vCPUs (Intel Xeon).", "VASP, PBEsol single point with band energies (3 atoms, 7×7×7 k-mesh, bands at 90 k-points): 31 s on 16 vCPUs (Intel Xeon).", "Together these used 30 vCPU-minutes."]}}